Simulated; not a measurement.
{"property": "migration barrier, by several methods", "host": "Si3N4", "host_structure": "β-phase", "defect": "interstitial Zn", "charge": 0, "unpaired_electrons": 0, "definition": "The highest point of the lowest path that was found on which the guest can travel without end in at least one direction, counted from the defect's lowest form (a form is a relaxed local minimum), at a fixed charge and spin. As for diffusion in equilibrium, the path needn't pass through that form, though a guest that starts there has to get out of it first. The guest may take a host atom's site while that atom stays beside it (within 3.3 Å for the lowest form, unless the path has a lower one, and about 4.3 Å on the way, or 0.3 Å more in the larger cell). It leaves out the energy to form the defect, and any trapping at others. That path is r²SCAN's, for travel along [0 0 1]. A rough first look in r²SCAN tried the charges +2 and 0. This one was taken as the lowest of those over part of the gap. It needn't be the stable one at a given Fermi level.", "in_every_method": "The structures are r²SCAN's, in fixed supercells on the host's r²SCAN lattice, and the other methods' values are at those. A method shares the doubts of those that it builds on. There is no zero-point, thermal or spin–orbit term, and the two functionals have no added dispersion term. The values are for supercells with no spin polarisation, and a state with opposite moments on two parts of the defect can be lower.", "check_against_measurements": "Only the two functionals were set against measurements of anything like this defect. The search can miss a lower form or path, which no later method would mend, and a measured barrier can include trapping or be along a harder direction.", "methods": [{"method": "r²SCAN", "program": "dft", "how": "Plane-wave PAW DFT, on the host's r²SCAN lattice, with the supercell fixed and all atoms free. Forms were relaxed from many starts and joined by climbing-image elastic bands, in r²SCAN at 420 eV, in 126 sites with one mean-value k-point. The search then went on from its low forms and hops in 280 sites with the Γ point. In all it took 62 relaxations and 40 bands in r²SCAN. r²SCAN's barrier is from single points on the deciding structures, at 520 eV with one mean-value k-point. Those runs were made earlier, and aren't among the times below.", "known_error": "It missed 10 loosely measured barriers of interstitials, most in nitrides, by 0.43 eV on average (at worst 1.15 too low).", "barrier_eV": 0.03}, {"method": "HSE06", "program": "dft", "how": "r²SCAN's value, plus the change from r²SCAN to HSE06 in self-consistent single points, in 126 sites at 520 eV with one mean-value k-point.", "known_error": "With its own structures it did about as well as r²SCAN on those.", "barrier_eV": 0.02}, {"method": "RPA+ on r²SCAN's orbitals", "program": "dft", "how": "r²SCAN's value, plus the change from r²SCAN to exact exchange with random-phase correlation and a local short-range correction, evaluated once on r²SCAN's orbitals. That is for the whole cell of 126 sites at 500 eV, without the cores' correlation, at the one k-point (½, ½, 0).", "known_error": "It wasn't checked on this sort of defect, and was no nearer than r²SCAN to other guests' measured barriers. Another k-point moved its change by up to 0.24 eV in a test with a small gap, and by 0.03 or less in four others.", "doubts": ["Some of these results are doubtful; see the notes after them."], "barrier_eV": 0.01, "each_run_with_its_scf": ["24.8 minutes on 32 vCPUs, with 25 GiB", "28.5 minutes on 32 vCPUs, with 25 GiB"], "notes_on_the_results": {"doubts": ["In this method r²SCAN's two structures are level within 0.03 eV, so they probably aren't its own minimum and saddle, and its own barrier may be higher."]}}, {"method": "RPA+ on HSE06's orbitals", "program": "dft", "how": "HSE06's value, plus the change from HSE06 to exact exchange with random-phase correlation and a local short-range correction, evaluated once on HSE06's orbitals. That is for the whole cell of 126 sites at 500 eV, without the cores' correlation, at the one k-point (½, ½, 0).", "known_error": "It wasn't checked on this sort of defect, and was no nearer than r²SCAN to other guests' measured barriers. Other k-points moved its change by up to 0.05 eV in five hops in Si and Ge.", "doubts": ["Some of these results are doubtful; see the notes after them."], "barrier_eV": 0.01, "each_run_with_its_scf": ["27.9 minutes on 32 vCPUs, with 32 GiB", "30.0 minutes on 32 vCPUs, with 32 GiB"], "notes_on_the_results": {"doubts": ["In this method r²SCAN's two structures are level within 0.03 eV, so they probably aren't its own minimum and saddle, and its own barrier may be higher."]}}, {"method": "CCSD(T) embedded in RPA+", "program": "dft", "how": "The value in RPA+ on HSE06's orbitals, plus the change when coupled cluster with singles, doubles and perturbative triples replaces it for 84 electrons on and around 1 Zn, 9 N and 6 Si, in the same cell and at the same k-point. It keeps about 8 to 11 virtual natural orbitals for each occupied one, with an MP2 correction for more. The rest of the crystal stays in RPA+.", "known_error": "It wasn't checked on this sort of defect, and was no nearer than r²SCAN to other guests' measured barriers. A larger region or more virtual orbitals moved it by up to 0.03 eV in five simple closed-shell hops.", "doubts": ["Some of these results are doubtful; see the notes after them."], "barrier_eV": 0.02, "each_run_with_its_scf_and_rpa": ["119.8 minutes on 60 vCPUs, with 52 GiB", "116.1 minutes on 60 vCPUs, with 52 GiB"], "notes_on_the_results": {"doubts": ["In this method r²SCAN's two structures are level within 0.03 eV, so they probably aren't its own minimum and saddle, and its own barrier may be higher."]}}], "warnings_in_those_runs": {"correlation_precision": "With these settings, the correlated method runs partly below double precision."}, "structures": {"about": "r²SCAN's places in the smaller cell, in Å, of the atoms near the change, at the minimum and then at the saddle, where like atoms are paired by nearness. The saddle needn't lie beside the minimum, so the arrows needn't show a single hop, and an atom's periodic image may be nearer to the guest than the place that is shown. A star marks CCSD(T)'s region.", "unit_cell_ang": [[7.605, 0.0, 0.0], [-3.803, 6.587, 0.0], [0.0, 0.0, 2.906]], "supercell_ang": [[0.0, 0.0, 8.717], [0.0, 13.173, 0.0], [-11.408, -6.587, 0.0]], "atoms": ["Zn* 0.00 0.00 0.00 → 0.00 0.00 0.73", "N* -1.10 2.31 0.00 → -1.09 2.28 0.00", "N* 2.55 -0.20 0.00 → 2.52 -0.20 0.00", "N* -1.45 -2.11 0.00 → -1.43 -2.08 0.00", "N* 1.39 2.02 1.45 → 1.43 2.08 1.45", "N* -2.44 0.19 1.45 → -2.52 0.20 1.45", "N* 1.05 -2.21 1.45 → 1.09 -2.28 1.45", "Si* -2.44 1.16 0.00 → -2.45 1.17 0.00", "Si* 2.23 1.53 0.00 → 2.24 1.54 0.00", "Si* 0.21 -2.70 0.00 → 0.22 -2.71 0.00", "Si* -0.22 2.71 1.45 → -0.22 2.71 1.45", "Si* -2.24 -1.55 1.45 → -2.24 -1.54 1.45", "Si* 2.46 -1.17 1.45 → 2.45 -1.17 1.45", "N* 1.39 2.02 -1.45 → 1.37 1.97 -1.44", "N* 1.05 -2.21 -1.45 → 1.02 -2.17 -1.44", "N* -2.44 0.19 -1.45 → -2.39 0.20 -1.44", "Si -0.22 2.71 -1.45 → -0.22 2.69 -1.45", "Si -2.24 -1.55 -1.45 → -2.22 -1.54 -1.45", "Si 2.46 -1.17 -1.45 → 2.44 -1.16 -1.45", "N -1.02 2.17 2.90 → -1.02 2.17 2.89", "N -1.37 -1.97 2.90 → -1.37 -1.97 2.89", "N 2.39 -0.20 2.90 → 2.39 -0.20 2.89"]}, "run_times": ["r²SCAN single point, in the DFT code, 2 runs (127 atoms): 9 to 10 s each on 16 vCPUs (AMD EPYC).", "HSE06 single point, in the DFT code, 2 runs (127 atoms): 43 to 45 s each on 16 vCPUs (AMD EPYC).", "RPA+ single point on r²SCAN's orbitals, in the DFT code, 2 runs (127 atoms): 1,490 to 1,711 s each on 32 vCPUs (AMD EPYC).", "RPA+ single point on HSE06's orbitals, in the DFT code, 2 runs (127 atoms): 1,677 to 1,802 s each on 32 vCPUs (AMD EPYC).", "CCSD(T) within RPA+ single point on HSE06's orbitals, in the DFT code, 2 runs (127 atoms): 6,965 to 7,187 s each on 60 vCPUs (Intel Xeon)."]}